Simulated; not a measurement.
{"formula": "Mo4CrSi3", "space_group": "I4/mcm", "property": "relaxed structure and formation energy", "method": {"name": "r²SCAN", "program": "dft", "known_error": "On magnetic metals in our tests, it missed measured formation enthalpies by 0.08 eV per atom and volumes by 2% on average. Its competing phases and elements may have used any of our builds. Put on one zero, their energies agreed within 0.13 meV per atom in nine of ten, but about one magnetic run in fifty ended in another state."}, "notes": ["A learned potential took the relaxation's first steps, and DFT finished it. No distortion of lower symmetry was looked for, except any that an order of spins or orbitals brings, so the crystal may be unstable against one.", "The hull is built from a list of measured and predicted phases of these elements, in the same method. Most of those were relaxed by a learned potential and then loosely by DFT, which in a few left the potential's cell as it was.", "In our tests the cohesive energies of 22 transition metals missed by 0.4 eV per atom on average, and a compound carries its elements' errors in proportion.", "The states at the Fermi level are averaged over about 0.1 eV.", "A label such as Si1 counts that element's sites, in the structure's order.", "The formation energy is relative to bcc Mo, antiferromagnetic bcc Cr and diamond Si.", "Our list of phases has no other structure of this formula, so none was compared.", "r²SCAN puts the magnetic metals Cr, Fe and Co too low in energy beside many of their compounds, so one that has been made can seem unstable, most of all where that element is among its competing phases. In our tests, the formation energies of CoSb, Co₂P, Zr₂Co, HfCo₂, FeGe, FeSi and Cr₃Si lay about 0.1 to 0.2 eV per atom above measured ones, but those of Pt's alloys with Cr or Fe (CrPt₃, FePt, FePt₃ and Fe₃Pt) lay about as far below.", "r²SCAN can give a metal moments that are too large, or that the real one lacks, and can choose the wrong order."], "values": {"formation_energy_eV_per_atom": -0.395, "energy_above_hull_meV_per_atom": 0, "cohesive_energy_eV_per_atom": 5.4, "band_gap_eV": 0.0, "states_at_fermi_level_per_eV_per_atom": 0.45, "unenhanced_sommerfeld_coefficient_mJ_per_K2_per_mol_of_atoms": 1.07, "density_g_per_cm3": 7.8, "volume_Å3_per_atom": 13.84, "magnetic_order": "antiferromagnetic", "kind_of_order_is_decided_in_this_method": true, "net_moment_μB_per_formula_unit": 0.0, "dimensions_of_bonding": 3, "is_polar": false, "nearest_neighbours_Å": {"Cr–Cr": 2.4, "Si–Si": 2.4, "Cr–Si": 2.5, "Mo–Si": 2.55}, "neighbours": {"Mo": "6 Si at 2.55 to 2.75 Å, 7 Mo at 2.65 to 3.25 Å and 2 Cr at 2.99 Å", "Cr": "2 Cr at 2.40 Å, 4 Si at 2.50 Å and 8 Mo at 2.99 Å", "Si1": "2 Si at 2.40 Å and 8 Mo at 2.59 Å", "Si2": "2 Cr at 2.50 Å and 8 Mo (2 at 2.55, 2 at 2.56 and 4 at 2.75 Å)"}, "lowest_mixture_of_other_formulas": [{"formula": "Mo5Si3", "space_group": "I4/mcm", "share_of_atoms": 0.762, "formation_energy_eV_per_atom": -0.399, "structure_is_from": "the Materials Project"}, {"formula": "Cr3Si", "space_group": "Pm-3n", "share_of_atoms": 0.167, "formation_energy_eV_per_atom": -0.161, "structure_is_from": "the Materials Project"}, {"formula": "MoSi2", "space_group": "I4/mmm", "share_of_atoms": 0.071, "formation_energy_eV_per_atom": -0.471, "structure_is_from": "the Materials Project"}], "energy_above_that_mixture_meV_per_atom": -31}, "structure": {"cell": {"a": 9.6, "c": 4.805}, "sites": [["Mo", "16k", 0.0792, 0.2259, 0], ["Cr", "4b", 0, 0.5, 0.25], ["Si", "4a", 0, 0, 0.25], ["Si", "8h", 0.1617, 0.6617, 0]], "relaxed_in": "r²SCAN", "before_relaxation": {"source": "a guess, made by putting other elements into another crystal's structure, and relaxing or resizing it with learned potentials", "space_group": "I4/mcm", "cell": {"a": 9.558, "c": 4.795}, "sites": [["Mo", "16k", 0.0811, 0.2249, 0], ["Cr", "4b", 0, 0.5, 0.25], ["Si", "4a", 0, 0, 0.25], ["Si", "8h", 0.1582, 0.6582, 0]]}}, "notes_on_the_results": {"notes": ["The relaxed crystal is itself among the listed phases, one built by analogy with a form of Nb₄CrSi₃."]}, "run_times": {"relaxation_and_ground_state": ["The learned potential PET-OMat, first guess at the structure, which DFT may not use (16 atoms): 11 s on 4 vCPUs (AMD EPYC).", "r²SCAN single point, 9 runs (16 atoms): from 12 s (160 k-points, light settings) to 29 s (160 k-points, spin-polarised, light settings) on 4 vCPUs (AMD EPYC), summing to 3.1 min.", "r²SCAN single point, 11 runs: from 11 s (16 atoms, 648 k-points) to 52 s (32 atoms, 96 k-points, spin-polarised, light settings) on 16 vCPUs (AMD EPYC), summing to 4.8 min.", "r²SCAN relaxation, 6 runs: from 5 s (16 atoms, 160 k-points, 5 steps) to 1.8 min (32 atoms, 72 k-points, spin-polarised, 9 steps) on 16 vCPUs, summing to 3.5 min.", "r²SCAN single point with band energies (32 atoms, 192 k-points, bands at 118 k-points, spin-polarised): 2.2 min on 16 vCPUs (AMD EPYC).", "Together these used 3.0 vCPU-hours."]}}